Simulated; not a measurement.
{"formula": "Ga2BiAs", "space_group": "P-4m2", "property": "relaxed structure and formation energy", "method": {"name": "r²SCAN+rVV10", "program": "our DFT code", "known_error": "On compounds with a large volume per atom in our tests, it missed measured formation enthalpies by 0.06 eV per atom and volumes by 1.7% on average. Its competing phases and elements may have used one too. Put on one zero, their energies agreed within 0.13 meV per atom in nine of ten, but about one magnetic run in fifty ended in another state."}, "notes": ["A learned potential took the relaxation's first steps, and DFT finished it. No distortion of lower symmetry was looked for, except any that an order of spins or orbitals brings, so the crystal may be unstable against one.", "The hull is built from a list of measured and predicted phases of these elements, in the same method. Most of those were relaxed by a learned potential and then loosely by DFT, which in a few left the potential's cell as it was.", "Without spin–orbit coupling, which lowers free atoms of Tl, Pb, Bi and Po, the cohesive energy is too high.", "The relaxed crystal is itself among the listed phases, one from the Materials Project."], "caution": "Some of these results are doubtful; see the notes after them.", "values": {"formation_energy_eV_per_atom": -0.152, "energy_above_hull_meV_per_atom": 68, "cohesive_energy_eV_per_atom": 3.07, "band_gap_eV": 0.0, "states_at_fermi_level_per_eV_per_atom": 0.007, "unenhanced_sommerfeld_coefficient_mJ_per_K2_per_mol_of_atoms": 0.017, "density_g_per_cm3": 6.57, "volume_Å3_per_atom": 26.76, "magnetic_order": "none", "formation_energy_with_spin_orbit_eV_per_atom": -0.136, "band_gap_with_spin_orbit_eV": 0.0, "states_at_fermi_level_with_spin_orbit_per_eV_per_atom": 0.03, "dimensions_of_bonding": 3, "is_polar": false, "nearest_neighbours_Å": {"Ga–As": 2.51, "Ga–Bi": 2.68}, "neighbours": {"Ga": "2 As at 2.51 Å and 2 Bi at 2.68 Å [GaAs₂Bi₂ tetrahedron, angles 104 to 115°]", "Bi": "4 Ga at 2.68 Å [tetrahedron, angles 104 to 112°]", "As": "4 Ga at 2.51 Å [AsGa₄ tetrahedron, angles 107 to 115°]"}, "lowest_mixture_of_other_formulas": [{"formula": "GaAs", "space_group": "F-43m", "share_of_atoms": 0.5, "formation_energy_eV_per_atom": -0.441, "structure_is_from": "the Materials Project"}, {"formula": "Bi", "share_of_atoms": 0.25}, {"formula": "Ga", "share_of_atoms": 0.25}], "energy_above_that_mixture_meV_per_atom": 68}, "structure": {"cell": {"a": 4.217, "c": 6.018}, "sites": [["Ga", "2g", 0, 0.5, 0.2746], ["Bi", "1a", 0, 0, 0], ["As", "1c", 0.5, 0.5, 0.5]], "relaxed_in": "r²SCAN+rVV10", "before_relaxation": {"source": "a calculated one from the Materials Project", "space_group": "P-4m2", "cell": {"a": 4.3, "c": 6.146}, "sites": [["Ga", "2g", 0, 0.5, 0.2743], ["Bi", "1a", 0, 0, 0], ["As", "1c", 0.5, 0.5, 0.5]]}}, "notes_on_the_results": {"notes": ["The values with spin–orbit coupling rest on a further run, with no atom moved. All the others leave it out. In our tests on six compounds, our DFT code and VASP differed by 0.01 eV per atom on average in the coupling's effect on the formation energy. The states vary steeply with energy near the Fermi level, so their average can be far from the density at that level itself.", "The states at the Fermi level are averaged over about 0.1 eV. The mesh of k-points doesn't resolve so few, so they and the Sommerfeld coefficient are only rough.", "The formation energy is relative to α-Ga, rhombohedral Bi and grey As.", "Learned potentials relaxed some other structures of this formula and put them higher, and DFT didn't calculate them, so one may still be lower. The nearest is in space group R3m, and is estimated to lie about 5 meV per atom higher.", "No moments survive from a start with parallel spins.", "Any gap is under 0.05 eV, as the valence and conduction bands touch or nearly do.", "With spin–orbit coupling it has no gap, as the valence and conduction bands overlap by at least 0.10 eV. Without it there is none, as they touch.", "Its bands, in r²SCAN+rVV10, touch or overlap only slightly, and that functional can close a real gap."]}, "run_times": {"relaxation_and_ground_state": ["The learned potential PET-MAD, first guess at the structure, which DFT may not use (4 atoms): 18 s on 4 vCPUs (Intel Xeon).", "Our DFT code, r²SCAN+rVV10 single point, 3 runs (4 atoms): from 6 s (294 k-points, light settings) to 10 s (294 k-points, spin-polarised, light settings) on 4 vCPUs (AMD EPYC), summing to 26 s.", "Our DFT code, r²SCAN+rVV10 relaxation (4 atoms, 384 k-points, 5 steps): 20 s on 4 vCPUs (AMD EPYC).", "Our DFT code, r²SCAN+rVV10 relaxation (4 atoms, 1,936 k-points, 4 steps): 18 s on 16 vCPUs (AMD EPYC).", "Our DFT code, r²SCAN+rVV10 single point with band energies, 3 runs (4 atoms, 392 k-points): from 8 s (bands at 3 k-points) to 14 s (bands at 207 k-points) on 4 vCPUs (AMD EPYC), summing to 30 s.", "Our DFT code, r²SCAN+rVV10 single point with band energies (4 atoms, 392 k-points, bands at 603 k-points): 10 s on 16 vCPUs (AMD EPYC).", "Our DFT code, r²SCAN+rVV10 single point with density of states (4 atoms, 1,372 k-points): 30 s on 4 vCPUs (AMD EPYC).", "Our DFT code, r²SCAN+rVV10+SOC single point with density of states (4 atoms, 1,372 k-points): 26 s on 16 vCPUs (AMD EPYC).", "Our DFT code, r²SCAN+rVV10+SOC single point with band energies (4 atoms, 1,372 k-points, bands at 12 k-points): 19 s on 16 vCPUs (AMD EPYC).", "Together these used 28 vCPU-minutes."]}}